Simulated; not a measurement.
{"material": "amorphous Cu₇₅Ni₁₃Zr₁₂", "family": "amorphous metals", "design": {"base": "Cu", "second": "Zr", "second_percent": 12, "third": "Ni", "third_percent": 13, "fourth": null, "fourth_percent": 0}, "nominal_atomic_percent": {"Cu": 75.0, "Ni": 13.0, "Zr": 12.0}, "method": "One cell of this glass, which learned potentials quenched from the melt and DFT then relaxed. One cell's values scatter about the glass's. So fast a quench leaves more disorder than a real glass has, and the composition may really crystallise or unmix. VASP then calculated the cells in r²SCAN at one k-point, without spin. A cell counts as relaxed if no force is over 0.15 eV/Å. For the moduli, our DFT code relaxed the atoms of this cell further, to a tolerance of 0.01 eV/Å, in r²SCAN at one k-point, at VASP's volume and with spin treated as in VASP. No atom moved by more than 0.03 Å. Our DFT code then relaxed the atoms again under each of six strains, at ±1%. A cell gives no moduli if an atom then moves by over 0.15 Å. One k-point is coarse for a metal, so a finer mesh could move the moduli either way. The moduli are Voigt's averages, an upper bound. Neighbours are counted within the mean of their solid-angle shells, and their means are over the atoms. The mean bond length averages each kind of bond's median. The formation energy is from the elements' crystals and molecules, whose runs had their own cutoff and k-meshes, with no correction.", "check_against_measurements": {"summary": "Against measurements on amorphous metals, this method's mean error, and its root-mean-square error in a change, were: density 3% high and 9% (31 cases); Young's modulus 9% low and 17% (58 cases, and 2 with no value). Over amorphous materials of all sorts, they were 1% high and 2% for 50 bond lengths, and 1% high and 13% for 53 coordination numbers. No formation energy or thermal conductivity was compared. Magnetisations were compared almost only for alloys rich in Fe, Co and Ni. The spins start parallel, so a dilute alloy can keep a moment here and really be no ferromagnet, as Co₄₅Y₅₅ did, with 0.12 T. Moduli for which DFT relaxed the atoms under strain, as here, weren't compared with measurements. In those that were, a learned potential proposed how the atoms shift, which relaxes them less fully, and so gives stiffer values. So this record's method is probably further below measured moduli, on average, than that comparison shows.", "properties": {"density": {"bar": "missed, with an error in a change of 9%, against a bar of 5.5% and 80% for predicting no change", "least_change_taken_as_resolved": "10%"}, "Young's modulus": {"bar": "unchecked", "least_change_taken_as_resolved": "22%"}}}, "atoms_in_the_cell": {"Cu": 74, "Ni": 13, "Zr": 12}, "density_g_per_cm3": 8.581, "youngs_modulus_gpa": 82.285, "mean_coordination": 11.939, "mean_bond_length_angstrom": 2.613, "formation_energy_ev_per_atom": -0.03, "bulk_modulus_gpa": 151.344, "shear_modulus_gpa": 29.192, "failures": [], "structure_from_the_learned_potential": {"cubic_cell_side_angstrom": 10.811, "positions_angstrom": {"Cu": [[7.735, 0.629, 5.133], [10.724, 8.871, 10.806], [3.7, 2.837, 5.539], [6.6, 7.842, 9.903], [0.378, 10.375, 4.305], [7.545, 6.606, 1.388], [9.294, 3.626, 2.874], [2.05, 1.107, 8.978], [10.414, 1.406, 8.03], [5.038, 4.59, 9.952], [8.154, 9.519, 10.62], [5.49, 8.273, 7.303], [0.683, 4.894, 2.679], [9.437, 6.203, 2.969], [9.359, 9.972, 6.468], [2.766, 0.6, 4.755], [7.877, 8.889, 8.056], [0.422, 6.372, 9.495], [10.324, 8.033, 8.03], [2.407, 8.842, 4.331], [9.559, 1.267, 3.343], [9.65, 3.555, 6.958], [3.98, 0.574, 10.334], [7.516, 4.803, 6.132], [5.389, 4.177, 4.315], [6.382, 8.824, 1.498], [2.201, 6.742, 2.777], [10.109, 1.399, 5.69], [7.408, 7.76, 3.522], [1.441, 9.341, 9.127], [5.354, 6.34, 3.087], [3.995, 8.115, 2.144], [5.17, 0.845, 4.812], [4.915, 2.475, 0.863], [3.803, 0.946, 7.082], [7.492, 5.136, 3.717], [8.304, 2.927, 4.944], [5.167, 6.635, 0.613], [1.645, 9.032, 2.015], [2.991, 4.753, 4.185], [8.991, 7.277, 10.123], [3.751, 9.649, 8.499], [6.55, 10.221, 3.455], [5.066, 8.603, 4.21], [6.106, 10.141, 9.229], [8.094, 0.897, 9.69], [9.143, 5.393, 8.505], [0.331, 2.699, 1.498], [2.093, 4.622, 6.464], [0.068, 8.009, 3.452], [10.504, 10.559, 1.685], [6.108, 0.045, 6.955], [10.749, 1.163, 10.392], [3.709, 6.823, 5.04], [9.995, 4.756, 4.914], [2.772, 5.326, 9.003], [3.958, 9.603, 6.028], [6.124, 2.617, 6.224], [8.99, 9.557, 4.024], [2.536, 2.017, 1.133], [7.05, 6.511, 7.871], [8.904, 1.944, 0.984], [1.137, 6.239, 4.865], [8.17, 10.639, 1.895], [4.575, 9.098, 10.764], [3.118, 3.154, 10.116], [8.077, 1.639, 7.339], [9.834, 10.146, 8.949], [9.132, 8.373, 1.771], [6.174, 6.72, 5.412], [7.08, 9.089, 5.623], [7.209, 5.469, 10.099], [1.841, 10.599, 0.297], [6.258, 4.57, 1.582]], "Ni": [[7.152, 3.891, 8.257], [3.382, 3.142, 7.874], [0.218, 6.83, 1.159], [0.367, 8.341, 5.776], [7.079, 3.051, 10.768], [0.139, 5.872, 7.041], [1.413, 4.807, 0.324], [1.601, 0.683, 2.691], [3.864, 2.425, 3.198], [4.506, 6.999, 9.064], [9.114, 3.011, 9.408], [1.543, 2.163, 6.682], [6.29, 0.496, 0.59]], "Zr": [[1.159, 2.734, 4.189], [2.514, 7.394, 10.761], [5.634, 2.061, 8.943], [8.958, 7.118, 5.801], [0.751, 3.665, 8.863], [3.525, 4.572, 1.66], [9.519, 4.745, 0.48], [2.364, 7.398, 7.305], [6.743, 2.145, 2.781], [4.842, 5.047, 7.116], [1.307, 10.428, 6.787], [4.113, 0.009, 2.25]]}}, "structure_relaxed_by_dft": {"cubic_cell_side_angstrom": 10.828, "positions_angstrom": {"Cu": [[7.749, 0.634, 5.133], [10.713, 8.871, 10.784], [3.724, 2.836, 5.525], [6.583, 7.834, 9.914], [0.379, 10.372, 4.282], [7.566, 6.581, 1.389], [9.327, 3.651, 2.892], [2.091, 1.085, 8.975], [10.482, 1.424, 8.024], [5.063, 4.568, 9.991], [8.175, 9.518, 10.593], [5.48, 8.26, 7.339], [0.667, 4.948, 2.704], [9.42, 6.245, 3.005], [9.397, 9.984, 6.446], [2.794, 0.636, 4.734], [7.865, 8.941, 8.046], [0.408, 6.388, 9.484], [10.302, 8.046, 8.062], [2.433, 8.879, 4.322], [9.584, 1.278, 3.34], [9.678, 3.556, 6.975], [3.993, 0.548, 10.346], [7.584, 4.828, 6.16], [5.435, 4.072, 4.27], [6.412, 8.81, 1.468], [2.225, 6.752, 2.805], [10.115, 1.407, 5.686], [7.402, 7.743, 3.525], [1.362, 9.368, 9.058], [5.234, 6.289, 3.141], [3.981, 8.126, 2.132], [5.204, 0.834, 4.823], [4.913, 2.449, 0.864], [3.86, 0.95, 7.074], [7.468, 5.151, 3.723], [8.301, 2.945, 4.952], [5.152, 6.63, 0.637], [1.6, 9.064, 2.043], [3.07, 4.789, 4.204], [8.965, 7.263, 10.113], [3.706, 9.664, 8.503], [6.571, 10.233, 3.401], [5.07, 8.611, 4.178], [6.082, 10.151, 9.261], [8.086, 0.926, 9.78], [9.154, 5.372, 8.516], [0.394, 2.744, 1.538], [2.15, 4.673, 6.489], [0.068, 8.015, 3.504], [10.538, 10.608, 1.638], [6.17, 0.04, 7.003], [0.011, 1.238, 10.4], [3.702, 6.886, 5.155], [9.975, 4.821, 4.931], [2.847, 5.31, 9.097], [3.984, 9.616, 6.037], [6.151, 2.604, 6.261], [8.993, 9.575, 3.993], [2.523, 1.922, 1.047], [7.097, 6.531, 7.907], [8.977, 1.985, 0.988], [1.155, 6.222, 4.885], [8.197, 10.68, 1.831], [4.552, 9.093, 10.789], [3.147, 3.118, 10.098], [8.113, 1.633, 7.394], [9.823, 10.219, 8.929], [9.138, 8.391, 1.753], [6.204, 6.745, 5.438], [7.04, 9.148, 5.59], [7.21, 5.448, 10.143], [1.86, 10.522, 0.255], [6.23, 4.561, 1.615]], "Ni": [[7.155, 3.895, 8.28], [3.435, 3.153, 7.85], [0.203, 6.856, 1.186], [0.415, 8.327, 5.822], [7.084, 3.034, 0.006], [0.118, 5.879, 7.021], [1.395, 4.837, 0.313], [1.577, 0.757, 2.719], [3.845, 2.427, 3.17], [4.454, 7.054, 9.13], [9.149, 3.029, 9.432], [1.585, 2.191, 6.691], [6.245, 0.424, 0.634]], "Zr": [[1.146, 2.795, 4.248], [2.439, 7.434, 10.81], [5.646, 2.061, 8.97], [8.949, 7.219, 5.841], [0.789, 3.673, 8.865], [3.46, 4.533, 1.644], [9.587, 4.75, 0.474], [2.354, 7.397, 7.392], [6.778, 2.12, 2.794], [4.888, 5.044, 7.122], [1.34, 10.484, 6.724], [4.112, 10.817, 2.255]]}}, "run_times": ["tight r²SCAN relaxation in our DFT code, 6 runs (99 to 101 atoms): 27 to 47 s each on 16 vCPUs (AMD EPYC, Intel Xeon).", "r²SCAN relaxations in our DFT code at a strain of each sign, 31 runs (99 to 101 atoms): 43 to 338 s each on 16 vCPUs (AMD EPYC, Intel Xeon)."]}